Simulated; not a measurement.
{"formula": "CsAgF2", "space_group": "Cmcm", "property": "refractive index and optical absorption", "method": {"name": "r²SCAN by independent particles, moved to HSE06's gap, without excitons, local fields, phonons or spin–orbit coupling", "program": "dft", "known_error": "In our tests on 54 crystals with direct gaps over 1.2 eV, it missed the refractive index measured below the gap by 3% on average, while Abbe numbers were about a quarter too high, and absorption near the edge was often only half the measured."}, "notes": ["The onsets share the error of HSE06's gap. In our tests on 80 compounds of Cu or Ag, HSE06 missed the measured gap by 0.35 eV on average, and was usually too narrow.", "The remaining notes are on the crystal's structure and ground state.", "r²SCAN puts Cu's and Ag's filled d levels too high, so such a compound's gap is typically 1 to 2 eV too narrow, and can close."], "values": {"refractive_index_at_long_wavelengths": 1.65, "electronic_permittivity": 2.74, "refractive_index_at_589_nm": 1.68, "refractive_index_at_589_nm_by_polarisation": {"along a": 1.67, "along b": 1.66, "along c": 1.69}, "birefringence_at_long_wavelengths": 0.023, "birefringence_at_589_nm": 0.031, "abbe_number": 42, "onset_of_direct_absorption_at_1_per_μm_eV": 4.14, "onset_above_band_gap_eV": 0.93, "onset_of_direct_absorption_at_10_per_μm_eV": 6.71, "direct_absorption_at_589_nm_per_μm": 0, "efficiency_of_an_ideal_solar_cell_0.5_μm_thick_by_direct_absorption_percent": 0.0}, "structure": {"cell": {"a": 3.774, "b": 17.531, "c": 4.856}, "sites": [["Cs", "4c", 0, 0.0815, 0.25], ["Ag", "4c", 0, 0.3009, 0.25], ["F", "4c", 0, 0.4307, 0.25], ["F", "4c", 0, 0.7152, 0.25]], "relaxed_in": "r²SCAN", "starting_structure": "a calculated one from the Open Quantum Materials Database"}, "ground_state": {"method": "r²SCAN", "program": "dft", "energy_above_hull_meV_per_atom": 45, "magnetic_order": "none"}, "notes_on_the_results": {"notes": ["Every transition is moved up by 1.40 eV, which makes the least direct gap 3.91 eV, as in HSE06. The band gap in HSE06 is 3.21 eV, and without phonons nothing is absorbed between the two.", "The transition across r²SCAN's least direct gap, at Γ, is weak: its Kane energy 2|p|²/m is 0.17 eV, as a mean over polarisations (0.52 along a, 0.00 along b and 0.00 along c). The first transition at that point whose mean Kane energy is 1 eV or more lies 2.74 eV higher.", "Some polarisation reaches 1 per μm at 3.95 eV, and at 4.19 eV all of them do, a spread of 0.24 eV. By axis, it is first reached at 3.95 eV along a, 4.13 eV along b and 4.19 eV along c.", "Up to 11 eV, the mean ε₂, smoothed by 0.1 eV, has a peak of 0.55 at 4.6 eV."]}, "run_times": {"this_property": ["HSE06 single point with band energies (8 atoms, 72 k-points, bands at 4 k-points): 14 s on 16 vCPUs (Intel Xeon).", "r²SCAN single point with independent-particle optics (8 atoms, 120 k-points, 74 bands, k·p interpolation between the k-points): 64 s on 4 vCPUs (Intel Xeon).", "r²SCAN single point with independent-particle optics (8 atoms, 120 k-points, 1 k-point for the optics, 16 empty bands): 17 s on 4 vCPUs (Intel Xeon).", "Together these used 9.1 vCPU-minutes."]}}